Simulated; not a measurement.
{"formula": "TlBe2(BO3)F2", "space_group": "R32", "property": "second-order optical susceptibility", "method": {"name": "r²SCAN perturbation theory to third order, for the electrons at low frequency with the ions held", "program": "The DFT code, with our own scripts for the figures over directions", "known_error": "In our tests on 17 crystals with gaps over 1.5 eV in r²SCAN, a main entry was typically 15% from the one measured with infrared light and at worst 3 times it, in NaNO₂, and small entries were far rougher."}, "notes": ["The response has local fields but no excitons, and keeps r²SCAN's own gap, which is about 4.8 eV on its k-mesh, though a mesh can miss the band edges.", "d is half of χ⁽²⁾, in Voigt's notation with x along a and z along c. Symmetry, and Kleinman's at low frequency, gives the entries that aren't listed, and all change sign in the inverted crystal.", "A powder's d is Kurtz and Perry's root mean square over orientations, which ignores phase matching. The largest d is a size, without its sign.", "Miller's ratio is the powder's d over the cube of the mean linear susceptibility.", "The tests that give the known error had no compound of Tl.", "The values leave out spin–orbit coupling.", "The remaining notes are on the crystal's structure and ground state.", "The gap in r²SCAN is typically 20 to 30% too narrow, by our tests.", "With spin–orbit coupling a gap in r²SCAN is usually too narrow, so it needn't be nearer the real one than the gap without."], "values": {"powder_d_pm_per_V": 0.51, "largest_d_with_pump_and_harmonic_polarised_alike_pm_per_V": 0.74, "light_polarised_for_that_d": "along a", "d_pm_per_V": {"d11": 0.74}, "refractive_indices_for_light_polarised": {"across c": 1.651, "along c": 1.598}, "miller_ratio_pm_per_V": 0.11}, "structure": {"cell": {"a": 4.439, "c": 19.669}, "sites": [["Tl", "3a", 0, 0, 0], ["Be", "6c", 0, 0, 0.195], ["B", "3b", 0, 0, 0.5], ["O", "9e", 0.3088, 0, 0.5], ["F", "6c", 0, 0, 0.273]], "relaxed_in": "r²SCAN", "starting_structure": "a measured one from the Crystallography Open Database"}, "ground_state": {"method": "r²SCAN", "program": "dft", "energy_above_hull_meV_per_atom": 0, "magnetic_order": "none"}, "run_times": {"this_property": ["r²SCAN DFPT Raman tensors and χ⁽²⁾ with their ground state (9 atoms, 4×4×4 k-mesh, 5×5×5 k-mesh for the density and further k-points of its own for the field's response): 15 s on 16 vCPUs (AMD EPYC)."]}}